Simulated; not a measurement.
{"formula": "BaSi2O5", "space_group": "Pnma", "property": "elastic stiffness", "method": {"name": "r²SCAN, from the stresses under strains of about 1% with the atoms relaxed, at 0 K", "program": "dft", "known_error": "In our tests of r²SCAN on semiconductors and insulators without moments, the bulk modulus was typically 6% from the measured one (167 crystals), and the shear modulus 4%, mostly too high (57)."}, "notes": ["The constants are the independent ones, in Voigt's notation, with x along a and y in the plane of a and b.", "The first three moduli are a polycrystal's, as Hill's means of Reuss's and Voigt's bounds, and they give the sound speeds and the Debye temperature. The hydrostatic bulk modulus is a single crystal's, in the limit of zero pressure. The minimum conductivity is Cahill's estimate of what vibrations alone would carry in the same solid fully disordered, at high temperature, and isn't the crystal's.", "An elastically stable crystal can still have unstable vibrations.", "The remaining notes are on the crystal's structure and ground state.", "The gap in r²SCAN is typically 20 to 30% too narrow, by our tests."], "structure": {"cell": {"a": 13.557, "b": 7.7, "c": 4.633}, "sites": [["Ba", "4c", 0.0437, 0.25, 0.2152], ["Si", "8d", 0.1834, 0.5481, 0.6378], ["O", "4c", 0.3384, 0.25, 0.0448], ["O", "8d", 0.0865, 0.0375, 0.7619], ["O", "8d", 0.219, 0.0541, 0.3459]], "relaxed_in": "r²SCAN", "starting_structure": "a measured one from the Crystallography Open Database"}, "values": {"bulk_modulus_GPa": 57.9, "shear_modulus_GPa": 36.3, "young_modulus_GPa": 90.1, "poisson_ratio": 0.24, "elastically_stable": true, "elastic_constants_GPa": {"C11": 106, "C12": 36.3, "C13": 39.8, "C22": 144, "C23": 20.9, "C33": 86.3, "C44": 37.8, "C55": 31.9, "C66": 36.4}, "density_g_per_cm3": 3.76, "hydrostatic_bulk_modulus_GPa": 56.9, "bulk_modulus_bounds_GPa": [56.9, 59.0], "shear_modulus_bounds_GPa": [35.4, 37.2], "universal_anisotropy_index": 0.29, "bulk_over_shear_modulus": 1.6, "young_moduli_along_x_y_z_GPa": [82.7, 131, 71.0], "linear_compressibilities_along_x_y_z_per_TPa": [4.76, 4.54, 8.29], "longitudinal_sound_speed_km_per_s": 5.32, "transverse_sound_speed_km_per_s": 3.11, "mean_sound_speed_km_per_s": 3.45, "debye_temperature_K": 415, "minimum_lattice_thermal_conductivity_W_per_m_K": 1.1}, "measured": ["Measured: density 3.7 g/cm³ (orthorhombic, 298 K).", "Measured: density 3.73 g/cm³ (given as specific gravity).", "Measured: density 3.73 g/cm³."], "ground_state": {"method": "r²SCAN", "program": "dft", "energy_above_hull_meV_per_atom": 0, "magnetic_order": "none"}, "run_times": {"this_property": ["r²SCAN relaxation in a fixed cell for the elastic constants, 7 runs (32 atoms, 48 k-points): from 45 s to 2.1 min (both of those: 8 steps) on 16 vCPUs, summing to 7.9 min."]}}